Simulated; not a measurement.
{"formula": "TiS2", "space_group": "P-3m1", "property": "relaxed structure and ground state", "method": {"name": "r²SCAN-L", "program": "VASP 6.6.1", "in_general": "The crystal is relaxed with density functional theory in VASP, a plane-wave PAW code, using r²SCAN-L, a meta-GGA functional that takes the density's Laplacian in place of the orbitals' kinetic energy, with spin. DFT starts from a learned potential's guess (PET-MAD or PET-OMat) where that lies near the starting structure, and from the starting structure too where the guess goes far. A few collinear magnetic orders are tried wherever a moment survives, and the relaxation keeps the starting symmetry unless such an order lowers it. All this is at 0 K, for perfectly ordered crystals, without zero-point energy, spin–orbit coupling, a Hubbard U or long-range dispersion forces. VASP gives the energies, forces and stresses, and our own optimiser moves the atoms and the cell, with the stress corrected for the finite cutoff. With moments it converges badly in VASP at these settings. In our tests on 16 small magnets a tenth of its runs failed, and only four crystals had a result after four or more hours on 16 CPUs. Four elements that it doesn't take here converged in it to energies that seem too low by over 0.1 eV per atom, and a compound could do the same.", "caveats": ["In our tests this functional took one or more elements, which it isn't run on, to energies that seem too low by over 0.1 eV per atom. A compound could do the same."]}, "values": {"volume_Å3_per_atom": 20.04, "density_g_per_cm3": 3.09, "formation_energy_eV_per_atom": -1.468, "band_gap_eV": 0.18, "least_direct_gap_eV": 0.57, "magnetic_order": "none"}, "structure": {"cell": {"a": 3.42, "c": 5.935}, "sites": [["Ti", "1a", 0, 0, 0], ["S", "2d", "1/3", "2/3", 0.2363]], "relaxed_in": "r²SCAN-L", "starting_structure": "a measured one from the Crystallography Open Database", "before_relaxation": {"space_group": "P-3m1", "cell": {"a": 3.412, "c": 5.695}, "sites": [["Ti", "1a", 0, 0, 0], ["S", "2d", "1/3", "2/3", 0.25]]}}, "measured": ["Measured at an unlisted temperature: a = 3.412 Å and c = 5.695 Å (Ehrlich, Zeitschrift für anorganische und allgemeine Chemie 260, 1, 1949; COD 1537865). The relaxed volume is 4.7% larger. In the measured cell, the relaxed fractional coordinates put every atom within 0.08 Å of its measured place."], "notes_on_the_results": {"notes": ["Relaxed TiS₂: space group P-3m1, 3 atoms in the primitive cell, 20.04 Å³ per atom, 3.09 g/cm³", "Neighbours: Ti has 6 S at 2.42 Å [TiS₆ octahedron]. S has 3 Ti at 2.42 Å. The shortest Ti–Ti distance is 3.42 Å.", "The strongest bonds, judged by their lengths, form layers, and the shortest contact between those is S–S at 3.70 Å.", "Formation energy: −1.468 eV per atom, from hcp Ti (space group P6_3/mmc) and orthorhombic S₈ (space group Fddd).", "Magnetism: no moments. No lower state came from starting with parallel or opposed spins.", "Band gap (r²SCAN-L): 0.18 eV, indirect, from Γ to L. The least direct gap is 0.57 eV, at Γ."]}, "run_times": {"this_calculation": ["VASP, r²SCAN-L single point, 5 runs: from 38 s (3 atoms, 192 k-points, light settings) to 2.2 min (6 atoms, 96 k-points, spin-polarised, light settings) on 4 vCPUs (AMD EPYC), summing to 5.5 min.", "The learned potential PET-OMat, finite-difference Hessian to precondition DFT's relaxation, 2 runs (3 atoms): 10 to 11 s each on 4 vCPUs (AMD EPYC).", "VASP, r²SCAN-L relaxation, 2 runs (3 atoms): 2.2 min (375 k-points, 3 steps) and 4.2 min (196 k-points, 6 steps) on 4 vCPUs (AMD EPYC).", "VASP, r²SCAN-L single point with band energies (3 atoms, 375 k-points, bands at 273 k-points): 2.0 min on 4 vCPUs (AMD EPYC).", "Together these used 57 vCPU-minutes."]}}